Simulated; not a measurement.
{"formula": "Ca3Al2Ge4", "space_group": "C2/m", "property": "electric field gradients and quadrupole couplings", "method": {"name": "r²SCAN", "program": "dft", "known_error": "In our tests on 74 crystals, 83 quadrupole couplings of various elements lay typically 10% from the measured ones, and within 25% four times in five, though small ones can be far off."}, "notes": ["The gradients are for atoms at rest. Vzz is the tensor's principal value of largest size. A coupling is the size of eQVzz/h, for the isotope's tabulated quadrupole moment Q (Stone, IAEA, INDC(NDS)-0833, 2021). A site's number counts its element's sites in the structure's order."], "caution": "Some of these results are doubtful; see the notes after them.", "values": {"sites": {"Ca1": {"Vzz_1e21_V_per_m2": 0.73, "asymmetry": 0.07, "isotope": "43Ca", "quadrupole_coupling_size_MHz": 0.718, "highest_NQR_line_MHz": 0.154}, "Ca2": {"Vzz_1e21_V_per_m2": 0.75, "asymmetry": 0.94, "isotope": "43Ca", "quadrupole_coupling_size_MHz": 0.737, "highest_NQR_line_MHz": 0.143}, "Al": {"Vzz_1e21_V_per_m2": 1.51, "asymmetry": 0.62, "Vzz_axis": "at 86° to its shortest bond (to Ge)", "isotope": "27Al", "quadrupole_coupling_size_MHz": 5.35, "highest_NQR_line_MHz": 1.51}, "Ge1": {"Vzz_1e21_V_per_m2": 3.46, "asymmetry": 0.45, "isotope": "73Ge", "quadrupole_coupling_size_MHz": 16.4, "highest_NQR_line_MHz": 2.69}, "Ge2": {"Vzz_1e21_V_per_m2": -12.1, "asymmetry": 0.42, "isotope": "73Ge", "quadrupole_coupling_size_MHz": 57.5, "highest_NQR_line_MHz": 9.44}}}, "structure": {"cell": {"a": 12.285, "b": 4.049, "c": 8.621, "beta": 111.49}, "sites": [["Ca", "2a", 0, 0, 0], ["Ca", "4i", 0.3935, 0, 0.3101], ["Al", "4i", 0.295, 0, 0.6461], ["Ge", "4i", 0.0968, 0, 0.3882], ["Ge", "4i", 0.2913, 0, 0.9451]], "relaxed_in": "r²SCAN", "starting_structure": "a calculated one from the Alexandria database"}, "ground_state": {"method": "r²SCAN", "program": "dft", "energy_above_hull_meV_per_atom": 28, "magnetic_order": "none"}, "notes_on_the_results": {"notes": ["By Löwdin's projections, Al's p orbital along the axis of Vzz holds 0.62 electrons, and the two across it 0.70 each on average. These counts move charge from anions to cations, so they compare only between sites with like neighbours, and to about 0.03 electron. In our tests an imbalance of under 0.2 electron followed the gradient poorly.", "At Ca1, Ca2, Ge1 and Ge2, a coarser mesh of k-points may change the gradient by up to a quarter, or by 0.04 × 10²¹ V/m² where it is small.", "Where the asymmetry is near 1, Vzz's sign and axis say little.", "The remaining notes are on the crystal's structure and ground state.", "The ground state's bands, in r²SCAN, touch or overlap only slightly, and that functional can close a real gap."]}, "run_times": {"this_property": ["r²SCAN single point with electric field gradients, 2 runs (9 atoms): 15 s (972 k-points) and 27 s (2,100 k-points) on 16 vCPUs (AMD EPYC).", "r²SCAN single point (9 atoms, 480 k-points): 11 s on 16 vCPUs (AMD EPYC).", "Together these used 14 vCPU-minutes."]}}